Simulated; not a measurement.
{"formula": "Ba5ZnI4", "space_group": "I4/m", "property": "electric field gradients and quadrupole couplings", "method": {"name": "r²SCAN+rVV10", "program": "dft", "known_error": "In our tests on 74 crystals, none a known magnet or with a U, 83 quadrupole couplings lay typically 10% from the measured ones, but small ones can be far off, and in four salts with nearly degenerate d orbitals Fe's Mössbauer splittings were mostly 1.6 to 3 times too large."}, "notes": ["The gradients are for atoms at rest. Vzz is the tensor's principal value of largest size. A coupling is the size of eQVzz/h, for the isotope's tabulated quadrupole moment Q (Stone, IAEA, INDC(NDS)-0833, 2021). A site's number counts its element's sites in the structure's order.", "Spin–orbit coupling is left out, which can move the gradients at and beside I. In our tests it moved some heavy elements' by next to nothing, and Bi's in Bi₂Se₃ by over half.", "The remaining notes are on the crystal's structure and ground state.", "Without a U, r²SCAN+rVV10 can turn an insulating oxide or halide with moments into a metal.", "r²SCAN+rVV10 can give a metal moments that are too large, or that the real one lacks, and can choose the wrong order."], "caution": "Some of these results are doubtful; see the notes after them.", "values": {"sites": {"Ba1": {"Vzz_1e21_V_per_m2": -13.4, "asymmetry": 0.03, "isotope": "137Ba", "quadrupole_coupling_size_MHz": 76.3, "highest_NQR_line_MHz": 38.2}, "Ba2": {"Vzz_1e21_V_per_m2": -5.33, "asymmetry": 0.21, "isotope": "137Ba", "quadrupole_coupling_size_MHz": 30.4, "highest_NQR_line_MHz": 15.3}, "Zn": {"Vzz_1e21_V_per_m2": -3.46, "asymmetry": 0.38, "isotope": "67Zn", "quadrupole_coupling_size_MHz": 10.2, "highest_NQR_line_MHz": 2.98}, "I": {"Vzz_1e21_V_per_m2": -2.67, "asymmetry": 0.83, "Vzz_axis": "towards a neighbouring Ba", "isotope": "127I", "quadrupole_coupling_size_MHz": 44.4, "highest_NQR_line_MHz": 12.1}}}, "structure": {"cell": {"a": 10.987, "c": 6.964}, "sites": [["Ba", "2a", 0, 0, 0], ["Ba", "8h", 0.2187, 0.3999, 0], ["Zn", "2b", 0, 0, 0.5], ["I", "8h", 0.0915, 0.691, 0]], "relaxed_in": "r²SCAN+rVV10", "starting_structure": "a calculated one from the Alexandria database"}, "ground_state": {"method": "r²SCAN+rVV10", "program": "dft", "energy_above_hull_meV_per_atom": 0, "magnetic_order": "antiferromagnetic"}, "notes_on_the_results": {"notes": ["By Löwdin's projections, I's p orbital along the axis of Vzz holds 1.74 electrons, and the two across it 1.74 each on average. These counts move charge from anions to cations, so they compare only between sites with like neighbours, and to about 0.03 electron. In our tests an imbalance of under 0.2 electron followed the gradient poorly.", "At Ba1, Ba2 and Zn, a coarser mesh of k-points may change the gradient by up to a quarter, or by 0.04 × 10²¹ V/m² where it is small.", "The gradients are those of the magnetic state, whose order, uneven filling of the orbitals or slight distortion can give a site a gradient or an asymmetry that the structure's symmetry forbids. Where it makes a site's atoms differ, the largest is given. Vzz runs from −5.33 to −5.13 at Ba2. An NQR line leaves out the hyperfine field of that order, which would split it.", "Where the asymmetry is near 1, Vzz's sign and axis say little.", "The remaining notes are on the crystal's structure and ground state.", "In its magnetic order, a distortion shifts atoms by up to 0.02 Å, which is averaged out in the structure that is given."]}, "run_times": {"this_property": ["r²SCAN+rVV10 single point with electric field gradients, 2 runs (20 atoms, spin-polarised): 6.5 min (120 k-points) and 30 min (280 k-points) on 16 vCPUs (Intel Xeon).", "r²SCAN+rVV10 single point (20 atoms, 128 k-points, spin-polarised): 9.7 min on 16 vCPUs (Intel Xeon).", "Together these used 12 vCPU-hours."]}}